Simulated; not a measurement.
{"series": "on hydroxylated α-Al₂O₃(0001), with 15.3 bridging OH per nm²: first AlL₃ binds at O–H and loses L as HL; and in this step the grafted group loses L as HL to another O–H", "what_changes": "the ligand L", "about": "These values are gathered from the members' own records, and the series may have further members that aren't given here. A pair of members is compared in the methods that have both. The methods disagree on it if two put it in opposite orders, each by more than any stated margin, and it's otherwise too close to tell if one is within that margin. Signs are counted likewise. A percentage is null where the mean size is within the margin. Agreement between methods doesn't show that they're right.", "quantities": [{"quantity": "the barrier from the lowest earlier minimum on the surface to the saddle, in eV", "methods_and_checks": ["Plane-wave PAW DFT on slabs in the DFT code, with no zero-point terms. A learned potential proposed the structures, r²SCAN+rVV10 converged them, and any other method is a single point on those. This sort of step missed our check against measurements. Against 4 measured apparent activation energies, of silanes with silica's OH and of water with Al–CH₃, with zero-point terms added, r²SCAN+rVV10 was off by 0.27 eV on average (31% of their mean size), and too low in 2. On the same structures the error was 0.26 eV (30%) in HSE06-D3(BJ), 0.28 eV (33%) in rev-vdW-DF2, 0.48 eV (56%) in RPBE. Of 5 differences over 0.3 eV between those cases, r²SCAN+rVV10 had the right sign in 3, and was off by 0.45 eV (55%) on average. One reference was measured in supercritical CO₂, and one is our slope through two measured rates. No barrier of a metal precursor, or on a nitride, was checked. As a rough test of energies, one molecule's ligand exchanges in r²SCAN+rVV10 released this share of a whole cycle's measured heat, which includes the film's condensation: 72% for Al₂O₃. RPBE has no dispersion term, so can put a state that dispersion binds, as it does a large adsorbed molecule, far too high. The methods' agreement is therefore also counted without it."], "members": [{"member": "Br", "r²SCAN+rVV10": 0.42, "HSE06-D3(BJ)": 0.47, "rev-vdW-DF2": 0.39, "RPBE": 0.43, "ωB97M-V": 0.47}, {"member": "Cl", "r²SCAN+rVV10": 0.53, "HSE06-D3(BJ)": 0.55, "rev-vdW-DF2": 0.53, "RPBE": 0.55, "ωB97M-V": 0.62}, {"member": "Et", "r²SCAN+rVV10": 0.72, "HSE06-D3(BJ)": 0.79, "rev-vdW-DF2": 0.69, "RPBE": 0.73, "ωB97M-V": 0.87}, {"member": "Me", "r²SCAN+rVV10": 0.75, "HSE06-D3(BJ)": 0.8, "rev-vdW-DF2": 0.73, "RPBE": 0.77, "ωB97M-V": 0.88}], "agreement": {"margin": 0.03, "all methods but RPBE": {"on_each_member's_sign": {"agree": 4, "disagree": 0}, "on_each_pair's_order": {"agree": 5, "disagree": 0, "too_close_to_tell": 1}}, "all methods": {"on_each_member's_sign": {"agree": 4, "disagree": 0}, "on_each_pair's_order": {"agree": 5, "disagree": 0, "too_close_to_tell": 1}}, "HSE06-D3(BJ) against r²SCAN+rVV10": {"on_each_member's_sign": {"agree": 4, "disagree": 0}, "on_each_pair's_order": {"agree": 5, "disagree": 0, "too_close_to_tell": 1}, "mean_difference": 0.0475, "mean_absolute_difference_as_percent_of_the_mean_size": 7.9, "mean_absolute_difference_in_changes_between_members_as_percent_of_their_mean_size": 12.7}, "rev-vdW-DF2 against r²SCAN+rVV10": {"on_each_member's_sign": {"agree": 4, "disagree": 0}, "on_each_pair's_order": {"agree": 5, "disagree": 0, "too_close_to_tell": 1}, "mean_difference": -0.02, "mean_absolute_difference_as_percent_of_the_mean_size": 3.3, "mean_absolute_difference_in_changes_between_members_as_percent_of_their_mean_size": 8.5}, "ωB97M-V against r²SCAN+rVV10": {"on_each_member's_sign": {"agree": 4, "disagree": 0}, "on_each_pair's_order": {"agree": 5, "disagree": 0, "too_close_to_tell": 1}, "mean_difference": 0.105, "mean_absolute_difference_as_percent_of_the_mean_size": 17.4, "mean_absolute_difference_in_changes_between_members_as_percent_of_their_mean_size": 28.8}, "RPBE against r²SCAN+rVV10": {"on_each_member's_sign": {"agree": 4, "disagree": 0}, "on_each_pair's_order": {"agree": 5, "disagree": 0, "too_close_to_tell": 1}, "mean_difference": 0.015, "mean_absolute_difference_as_percent_of_the_mean_size": 2.5, "mean_absolute_difference_in_changes_between_members_as_percent_of_their_mean_size": 3.4}}}, {"quantity": "the largest rise on the whole way from the reactants to the products, any desorption included, in eV", "methods_and_checks": ["Plane-wave PAW DFT on slabs in the DFT code, with no zero-point terms. A learned potential proposed the structures, r²SCAN+rVV10 converged them, and any other method is a single point on those. This sort of step missed our check against measurements. Against 4 measured apparent activation energies, of silanes with silica's OH and of water with Al–CH₃, with zero-point terms added, r²SCAN+rVV10 was off by 0.27 eV on average (31% of their mean size), and too low in 2. On the same structures the error was 0.26 eV (30%) in HSE06-D3(BJ), 0.28 eV (33%) in rev-vdW-DF2, 0.48 eV (56%) in RPBE. Of 5 differences over 0.3 eV between those cases, r²SCAN+rVV10 had the right sign in 3, and was off by 0.45 eV (55%) on average. One reference was measured in supercritical CO₂, and one is our slope through two measured rates. No barrier of a metal precursor, or on a nitride, was checked. As a rough test of energies, one molecule's ligand exchanges in r²SCAN+rVV10 released this share of a whole cycle's measured heat, which includes the film's condensation: 72% for Al₂O₃. RPBE has no dispersion term, so can put a state that dispersion binds, as it does a large adsorbed molecule, far too high. The methods' agreement is therefore also counted without it."], "members": [{"member": "Br", "r²SCAN+rVV10": 0.8, "HSE06-D3(BJ)": 0.87, "rev-vdW-DF2": 0.71, "RPBE": 0.43, "ωB97M-V": 0.77}, {"member": "Cl", "r²SCAN+rVV10": 0.87, "HSE06-D3(BJ)": 0.89, "rev-vdW-DF2": 0.79, "RPBE": 0.55, "ωB97M-V": 0.83}, {"member": "Et", "r²SCAN+rVV10": 0.72, "HSE06-D3(BJ)": 0.79, "rev-vdW-DF2": 0.69, "RPBE": 0.73, "ωB97M-V": 0.87}, {"member": "Me", "r²SCAN+rVV10": 0.75, "HSE06-D3(BJ)": 0.8, "rev-vdW-DF2": 0.73, "RPBE": 0.77, "ωB97M-V": 0.88}], "agreement": {"margin": 0.03, "all methods but RPBE": {"on_each_member's_sign": {"agree": 4, "disagree": 0}, "on_each_pair's_order": {"agree": 0, "disagree": 4, "too_close_to_tell": 2}}, "all methods": {"on_each_member's_sign": {"agree": 4, "disagree": 0}, "on_each_pair's_order": {"agree": 0, "disagree": 4, "too_close_to_tell": 2}}, "HSE06-D3(BJ) against r²SCAN+rVV10": {"on_each_member's_sign": {"agree": 4, "disagree": 0}, "on_each_pair's_order": {"agree": 4, "disagree": 0, "too_close_to_tell": 2}, "mean_difference": 0.0525, "mean_absolute_difference_as_percent_of_the_mean_size": 6.7, "mean_absolute_difference_in_changes_between_members_as_percent_of_their_mean_size": 34.0}, "rev-vdW-DF2 against r²SCAN+rVV10": {"on_each_member's_sign": {"agree": 4, "disagree": 0}, "on_each_pair's_order": {"agree": 3, "disagree": 0, "too_close_to_tell": 3}, "mean_difference": -0.055, "mean_absolute_difference_as_percent_of_the_mean_size": 7.0, "mean_absolute_difference_in_changes_between_members_as_percent_of_their_mean_size": 52.0}, "ωB97M-V against r²SCAN+rVV10": {"on_each_member's_sign": {"agree": 4, "disagree": 0}, "on_each_pair's_order": {"agree": 1, "disagree": 4, "too_close_to_tell": 1}, "mean_difference": 0.0525, "mean_absolute_difference_as_percent_of_the_mean_size": 11.1, "mean_absolute_difference_in_changes_between_members_as_percent_of_their_mean_size": 146.0}, "RPBE against r²SCAN+rVV10": {"on_each_member's_sign": {"agree": 4, "disagree": 0}, "on_each_pair's_order": {"agree": 1, "disagree": 4, "too_close_to_tell": 1}, "mean_difference": -0.165, "mean_absolute_difference_as_percent_of_the_mean_size": 22.9, "mean_absolute_difference_in_changes_between_members_as_percent_of_their_mean_size": 300.0}}}, {"quantity": "the reaction energy, in eV", "methods_and_checks": ["Plane-wave PAW DFT on slabs in the DFT code, with no zero-point terms. A learned potential proposed the structures, r²SCAN+rVV10 converged them, and any other method is a single point on those. This sort of step missed our check against measurements. Against 4 measured apparent activation energies, of silanes with silica's OH and of water with Al–CH₃, with zero-point terms added, r²SCAN+rVV10 was off by 0.27 eV on average (31% of their mean size), and too low in 2. On the same structures the error was 0.26 eV (30%) in HSE06-D3(BJ), 0.28 eV (33%) in rev-vdW-DF2, 0.48 eV (56%) in RPBE. Of 5 differences over 0.3 eV between those cases, r²SCAN+rVV10 had the right sign in 3, and was off by 0.45 eV (55%) on average. One reference was measured in supercritical CO₂, and one is our slope through two measured rates. No barrier of a metal precursor, or on a nitride, was checked. As a rough test of energies, one molecule's ligand exchanges in r²SCAN+rVV10 released this share of a whole cycle's measured heat, which includes the film's condensation: 72% for Al₂O₃. RPBE has no dispersion term, so can put a state that dispersion binds, as it does a large adsorbed molecule, far too high. The methods' agreement is therefore also counted without it."], "members": [{"member": "Br", "r²SCAN+rVV10": 0.8, "HSE06-D3(BJ)": 0.87, "rev-vdW-DF2": 0.71, "RPBE": 0.25, "ωB97M-V": 0.77}, {"member": "Cl", "r²SCAN+rVV10": 0.79, "HSE06-D3(BJ)": 0.8, "rev-vdW-DF2": 0.71, "RPBE": 0.27, "ωB97M-V": 0.76}, {"member": "Et", "r²SCAN+rVV10": -1.68, "HSE06-D3(BJ)": -1.6, "rev-vdW-DF2": -1.63, "RPBE": -2.13, "ωB97M-V": -1.66}, {"member": "Me", "r²SCAN+rVV10": -1.61, "HSE06-D3(BJ)": -1.55, "rev-vdW-DF2": -1.57, "RPBE": -1.92, "ωB97M-V": -1.61}], "agreement": {"margin": 0.03, "all methods but RPBE": {"on_each_member's_sign": {"agree": 4, "disagree": 0}, "on_each_pair's_order": {"agree": 5, "disagree": 0, "too_close_to_tell": 1}}, "all methods": {"on_each_member's_sign": {"agree": 4, "disagree": 0}, "on_each_pair's_order": {"agree": 5, "disagree": 0, "too_close_to_tell": 1}}, "HSE06-D3(BJ) against r²SCAN+rVV10": {"on_each_member's_sign": {"agree": 4, "disagree": 0}, "on_each_pair's_order": {"agree": 5, "disagree": 0, "too_close_to_tell": 1}, "mean_difference": 0.055, "mean_absolute_difference_as_percent_of_the_mean_size": 4.5, "mean_absolute_difference_in_changes_between_members_as_percent_of_their_mean_size": 2.2}, "rev-vdW-DF2 against r²SCAN+rVV10": {"on_each_member's_sign": {"agree": 4, "disagree": 0}, "on_each_pair's_order": {"agree": 5, "disagree": 0, "too_close_to_tell": 1}, "mean_difference": -0.02, "mean_absolute_difference_as_percent_of_the_mean_size": 5.3, "mean_absolute_difference_in_changes_between_members_as_percent_of_their_mean_size": 5.5}, "ωB97M-V against r²SCAN+rVV10": {"on_each_member's_sign": {"agree": 4, "disagree": 0}, "on_each_pair's_order": {"agree": 5, "disagree": 0, "too_close_to_tell": 1}, "mean_difference": -0.01, "mean_absolute_difference_as_percent_of_the_mean_size": 1.6, "mean_absolute_difference_in_changes_between_members_as_percent_of_their_mean_size": 1.8}, "RPBE against r²SCAN+rVV10": {"on_each_member's_sign": {"agree": 4, "disagree": 0}, "on_each_pair's_order": {"agree": 5, "disagree": 0, "too_close_to_tell": 1}, "mean_difference": -0.457, "mean_absolute_difference_as_percent_of_the_mean_size": 37.5, "mean_absolute_difference_in_changes_between_members_as_percent_of_their_mean_size": 8.0}}}]}